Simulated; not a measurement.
{"material": "rutile TiO₂ with 1 Y for Ti and 1 Cl for O in 16 formula units, in the lowest arrangement found, stress-free", "wanted": "its permittivity, soft modes and gap, as a capacitor's dielectric", "series": ["rutile TiO₂ with 1 M for Ti and 1 Cl for O in 16 formula units, in the lowest arrangement found, stress-free: M changes", "rutile TiO₂ with 1 Y for Ti in 16 formula units, made neutral, in the lowest arrangement found, stress-free: what makes it neutral changes", "rutile TiO₂ with n times 1 Y for Ti and 1 Cl for O, in the lowest arrangement found, stress-free: the share changes"], "method": "Plane-wave PAW DFT in VASP 6.6.1 (a patched build, r10 and r13), at 0 K and without spin, in a neutral periodic cell, Ti₁₅YO₃₁Cl. It has a cutoff of 600 eV, mostly the GW potentials, a correction for Pulay stress, and 8 k-points, moved a quarter of a step off Γ. The learned potential PET-MAD relaxed all 8 distinct arrangements of the added and missing atoms. It then searched for distortions from 178 shaken starts, and PBEsol relaxed its lowest 5 minima and went on from the lowest. The arrangements had two searches, of which the second and longer favoured symmetric ones, and replaced the first only if PBEsol put it 3 meV per formula unit lower. Each functional relaxed the atoms and the lattice itself, and went on downhill wherever a vibration at Γ was unstable, alone or with a strain, whose stiffness was taken from the learned potential. So only distortions with this cell's period were tried. PBEsol had put another form of the rutile cell, with 0.7% less volume, within 1 meV per formula unit of its own, so r²SCAN+rVV10 and the LDA then relaxed it too. Since the functionals then had different forms of the rutile cell, PBEsol relaxed another functional's form too. That gave no minimum of this phase over 0.5 meV per formula unit below the one that each functional already had, which may be such a form itself. Each functional's values are for the lowest minimum of this phase that it reached, to within 0.5 meV per formula unit, and any force constants that it takes from PBEsol are for PBEsol's own relaxation of that form or of its start. Force constants are by central differences: along all 141 directions in PBEsol, and along the soft and polar ones (19 in r²SCAN+rVV10 and 23 in the LDA) in the others, with PBEsol's between the rest. Optical permittivities and Born charges are by perturbation theory, which VASP doesn't have for meta-GGAs. So each permittivity that is labelled r²SCAN+rVV10 has that functional's structure and forces, but PBEsol's optical part and Born charges on that structure. For fields of 1 MV/cm, the atoms are relaxed at fixed strain under the field's forces on their zero-field Born charges, with the symmetry that the field leaves. Gaps are on a finer mesh through Γ. A hybrid's is for the r²SCAN+rVV10 structure, as PBEsol's gap there plus the hybrid's change from it on a coarse mesh. The dielectric-dependent hybrid is PBE0 with its share of exact exchange set to 1 over PBEsol's mean optical permittivity there.", "definitions": "Permittivities are relative and at fixed strain, for one domain with classical ions at 0 K, and have no part from moving walls, hopping defects or carriers. a, b and c are the conventional axes of the ideal rutile structure, as this cell deforms them. Where it shears them, values along a, b and c are along the three perpendicular directions that lie nearest to them. A mean is a third of the trace. A numerical range is for every force constant being 0.1 eV/Å² stiffer or softer, and a permittivity is given as over a value where a direction that carries a dipole is too flat to resolve. The permittivity between two fields is the change in electric displacement over the change in field, each applied to the relaxed cell. An axis's soft mode is the lowest transverse vibration that gives at least a tenth of the ions' permittivity along it, or else the one that gives most. Where several give about a tenth, a slight change in the forces can change which that is. A negative frequency is an imaginary one. A polar distortion is one that allows a polarisation which the ions on their ideal sites wouldn't, and may be only a dopant's off-centring. Shifts are from the nearest ideal sites, less the anions' mean shift. Their polarisation has no part from the electrons, and includes that of the atoms that move around a dopant or vacancy, which isn't ferroelectricity. Space groups hold within 0.012 Å, and coordinations are Hoppe's effective ones. A cell's framework is the bonds of the cations on Ti's sites, up to 1.3 times each one's mean length. The cell counts as its phase while it keeps most of the ideal framework's bonds, gains few others, and keeps roughly its shape, so it may be tilted, distorted, or rebuilt around a dopant.", "known_errors": ["Against measurements, where the first method is judged by marks that were set beforehand. In these checks alone, a cell with any polar distortion counts as having a 1/ε of 0, since none of the measured crystals is ferroelectric.", "1/ε of rutile, anatase, SnO₂ and GeO₂ at room temperature, in r²SCAN+rVV10, PBEsol and the LDA: 7 values are off by a mean 27%, 31% and 21%, or with signs −23%, −31% and −19% (mark 20%). That misses.", "1/ε of rutile, titanates and BaZrO₃ under 50 K, in r²SCAN+rVV10, PBEsol and the LDA: 6 values are off by a mean 32%, 49% and 31%, or with signs −27%, −49% and −2.7% (mark 20%). That misses.", "1/ε between undoped oxides or their axes, in r²SCAN+rVV10, PBEsol and the LDA: 20 changes are off by 23%, 24% and 26% of their mean size (mark 50%); the sign is right in 20, 20 and 20 of 20 (mark 80%). That passes. Scored again afterwards, with each polar cell's own permittivity: 20 changes are off by 24%, 26% and 26% of their mean size; the sign is right in 20, 19 and 20 of 20.", "1/ε with doping or alloying, in rutile, perovskites and MgO, where Al in rutile has only a sign, in r²SCAN+rVV10, PBEsol and the LDA: 7 changes are off by 132%, 122% and 136% of their mean size (mark 50%); the sign is right in 8, 5 and 7 of 10 (mark 80%). That misses. Scored again afterwards, with each polar cell's own permittivity: 7 changes are off by 62%, 72% and 63% of their mean size; the sign is right in 8, 6 and 7 of 10.", "SrTiO₃'s permittivity between ±1 MV/cm at room temperature, from a fit that is probably extrapolated, and which of two directions in rutile a field lowers more, in r²SCAN+rVV10, PBEsol and the LDA: 1 value is off by 39%, 54% and 17%, or with signs 39%, 54% and 17% (mark 30%); the sign is right in 1, 1 and 1 of 1 (mark 100%). That misses.", "Undoped oxides' soft modes at room temperature, in r²SCAN+rVV10, PBEsol and the LDA: 11 values are off by a mean 17%, 27% and 15%, or with signs −14%, −27% and −9% (mark 15%). That misses.", "Undoped oxides' lattice constants at room temperature, in r²SCAN+rVV10, PBEsol and the LDA: 12 values are off by a mean 0.2%, 0.3% and 1.2%, or with signs −0.2%, −0.3% and −1.2% (mark 0.5%). That passes.", "Undoped oxides' optical permittivity, which for the first method is PBEsol's on its structure, in r²SCAN+rVV10, PBEsol and the LDA: 7 values are off by a mean 15%, 16% and 15%, or with signs 15%, 16% and 15% (mark 10%). That misses.", "Undoped oxides' gaps, mostly optical ones, in HSE06, the dielectric-dependent hybrid, r²SCAN+rVV10, PBEsol and the LDA: 18 values are off by a mean 8%, 6%, 29%, 42% and 40%, or with signs −2.6%, 3.0%, −29%, −42% and −40% (mark 10%); 11 changes are off by 38%, 20%, 38%, 48% and 43% of their mean size (mark 50%); the sign is right in 10, 11, 10, 9 and 10 of 11 (mark 80%). That passes.", "Undoped rutile TiO₂ is much too soft here. Its permittivity in r²SCAN+rVV10 is about 270 along a and 440 along c, against a measured 90 and 167 at room temperature, and 115 and 251 at 4 K (Samara and Peercy). So it probably turns polar too readily with strain or dopants. In PBEsol even the stress-free crystal distorts, by its vibration at (½, ½, ¼), which the real one doesn't.", "A ferroelectric cell's permittivity is that of one frozen domain. So a dopant or strain that makes it more polar can lower it here, and yet raise it at room temperature, by bringing the Curie point nearer. No such permittivity has a check against measurements.", "A finer k-mesh moved a soft mode's force constant by up to 0.1 eV/Å² in rutile, anatase and SrTiO₃, which is about 3% of a permittivity of 100, and 30% of one of 1,000. Equivalent axes can differ by as much. Four cases were repeated whole on finer meshes, which moved their gaps by under 1%.", "In the first 63 repeats in Quantum ESPRESSO, with other potentials, PBEsol's 1/ε differed by a median 3%. Soft crystals differed more: KTaO₃'s permittivity was about 330 here and 2,500 there, and BaO's 109 and 75.", "A doped cell is one arrangement, and not an average over them. So the arrangement, and the cell's shape, can decide the sign of a change, and of a trend with the share.", "The learned potential slightly favours polar forms. Of the first 135 cells that were searched again from another seed, two ended lower, by 1 and 4 meV per formula unit. "], "doubts": ["Some of these results are doubtful; see the notes after them."], "principal_static_permittivities": {"PBEsol": [32.9, 135, 309]}, "optical_permittivity_along_a_b_c": {"PBEsol": [6.41, 6.41, 7.75]}, "along each form's most polarisable axis (c in r²SCAN+rVV10 and the LDA, by r²SCAN+rVV10's values; b in PBEsol)": {"static_permittivity's_numerical_range": {"PBEsol": [143, "no upper bound"]}, "permittivity_between_fields_of_±1_MV_per_cm": {"PBEsol": 117}, "polarisation_gained_in_each_field_uC_per_cm2": {"PBEsol": [10.51, 10.06]}, "energy_stored_in_each_field_J_per_cm3": {"PBEsol": [4.55, 4.32]}}, "soft_mode_along_a_b_c_per_cm": {"PBEsol": [59, 59, 75]}, "its_share_of_the_ions'_permittivity": {"PBEsol": [0.5, 0.5, 0.32]}, "the_cell's_lowest_and_highest_optical_vibration_per_cm": {"PBEsol": [25, 816]}, "gap_eV": {"PBEsol": 2.05, "HSE06": 3.47, "dielectric-dependent hybrid": 3.2}, "dielectric-dependent_hybrid's_share_of_exact_exchange": 0.141, "space_group": {"r²SCAN+rVV10": "Cm, whose arrangement is itself polar", "PBEsol": "Cm, whose arrangement is itself polar", "LDA": "P1, with a polar distortion"}, "a_b_c_A": {"PBEsol": [4.686, 4.686, 2.991]}, "angles_deg": {"PBEsol": [90.3, 90.3, 86.9]}, "volume_per_formula_unit_A3": {"PBEsol": 32.79}, "polarisation_of_the_ions'_shifts_by_formal_charges_uC_per_cm2": {"PBEsol": 23.4}, "changes": {"from": "rutile TiO₂, stress-free", "the permittivity between fields of ±1 MV/cm along the most polarisable axis": {"PBEsol": -298.0, "methods_agree_on_the_sign": "yes"}, "the gap, in eV": {"PBEsol": 0.18, "HSE06": 0.07, "dielectric-dependent hybrid": 0.2, "methods_agree_on_the_sign": "yes"}}, "notes_on_the_results": {"doubts": ["The rutile cell ends in another form in PBEsol than in r²SCAN+rVV10 and the LDA, so their values are for different structures, in which some distances differ by about 0.8 Å or more, even at one volume.", "In r²SCAN+rVV10, PBEsol and the LDA a vibration that carries a dipole is so soft that the static permittivity along each form's most polarisable axis (c in r²SCAN+rVV10 and the LDA, by r²SCAN+rVV10's values; b in PBEsol) is uncertain by more than 20%.", "The functionals differ more than twofold on the static permittivity along each form's most polarisable axis (c in r²SCAN+rVV10 and the LDA, by r²SCAN+rVV10's values; b in PBEsol).", "The functionals differ more than twofold on the polarisation of its ions' shifts, so their static permittivities are for different states.", "In r²SCAN+rVV10, PBEsol and the LDA the cell is polar, so its permittivity may be a frozen ferroelectric's, and far from that at room temperature."]}, "run_times": ["a search with the learned potential PET-MAD, 3 runs (48 atoms): 293 to 367 s each on 16 vCPUs (AMD EPYC, Intel Xeon).", "a search with the learned potential PET-MAD, 3 runs (48 atoms): 396 to 519 s each on 32 vCPUs (AMD EPYC, Intel Xeon).", "PBEsol relaxation in VASP, 23 runs (48 atoms): 133 to 1,333 s each on 32 vCPUs (AMD EPYC, Intel Xeon).", "PBEsol forces on displaced atoms in VASP, 45 runs (48 atoms): 1,142 to 4,315 s each on 32 vCPUs (AMD EPYC, Intel Xeon).", "r²SCAN+rVV10 relaxation in VASP, 10 runs (48 atoms): 518 to 2,041 s each on 32 vCPUs (AMD EPYC, Intel Xeon).", "PBEsol permittivity and Born charges by perturbation theory in VASP, 4 runs (48 atoms): 1,274 to 3,745 s each on 32 vCPUs (AMD EPYC).", "r²SCAN+rVV10 forces on displaced atoms in VASP, 16 runs (48 atoms): 974 to 1,956 s each on 32 vCPUs (AMD EPYC, Intel Xeon).", "LDA relaxation in VASP, 7 runs (48 atoms): 82 to 1,974 s each on 32 vCPUs (AMD EPYC, Intel Xeon).", "LDA forces on displaced atoms in VASP, 11 runs (48 atoms): 354 to 3,168 s each on 32 vCPUs (AMD EPYC, Intel Xeon).", "r²SCAN+rVV10 relaxation under constant forces in VASP, 4 runs (48 atoms): 2,263 to 4,124 s each on 32 vCPUs (Intel Xeon).", "r²SCAN+rVV10 levels on a fine mesh in VASP (48 atoms): 1,047 s on 32 vCPUs (Intel Xeon).", "PBEsol relaxation under constant forces in VASP, 4 runs (48 atoms): 299 to 1,331 s each on 32 vCPUs (AMD EPYC).", "PBEsol levels on a fine mesh in VASP, 5 runs (48 atoms): 631 to 1,568 s each on 32 vCPUs (AMD EPYC, Intel Xeon).", "LDA permittivity and Born charges by perturbation theory in VASP (48 atoms): 2,322 s on 32 vCPUs (AMD EPYC).", "LDA relaxation under constant forces in VASP, 4 runs (48 atoms): 1,001 to 1,761 s each on 32 vCPUs (AMD EPYC, Intel Xeon).", "LDA levels on a fine mesh in VASP (48 atoms): 946 s on 32 vCPUs (AMD EPYC).", "HSE06 single point in VASP, 4 runs (48 atoms): 1,531 to 1,908 s each on 32 vCPUs (AMD EPYC, Intel Xeon).", "dielectric-dependent hybrid single point in VASP (48 atoms): 1,855 s on 32 vCPUs (AMD EPYC)."]}